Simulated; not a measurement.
{"formula": "Ge3Sb2O9", "space_group": "P6_3/m", "property": "point defect", "of": {"defect": "Al on Ge's site"}, "method": {"name": "r²SCAN+rVV10 supercell at one k-point, searched from several starting structures in PBEsol, corrected for its size, and set against HSE06's band edges", "program": "VASP 6.6.1, with our DFT code for the band edges and the permittivity, and pydefect 0.10.1 for the correction", "known_error": "Twenty-four acceptors' levels were 0.26 eV from measured ones on average, and mostly too deep; formation energies were 0.5 eV off for Schottky and Frenkel pairs, nearly all in halides, and a like calculation of neutral oxygen vacancies was 0.8 eV off."}, "notes": ["Charges from +1 to −1 were calculated, in a supercell of 84 atoms whose images lie 9.5 Å apart. There, at one mean-value k-point, away from Γ, VASP relaxed eight defect structures with PBEsol, and then, with r²SCAN+rVV10, the best at each charge that the defect held. A relaxation stops, often at its first step in the second functional, once it is predicted to gain under 4 meV more in the first or 8 meV in the second, and that gain is counted. One that runs out of steps may have up to 50 meV left. The size correction (after Kumagai and Oba) uses a static permittivity of 6.8 to 9.0 by axis.", "Only the nearest neighbours are listed, so longer bonds may be left out.", "The remaining notes are on the crystal's structure and ground state.", "The gap in r²SCAN+rVV10 is typically 20 to 30% too narrow, by our tests."], "caution": "Some of these results are doubtful; see the notes after them.", "values": {"stable_charges": null, "transition_levels": null}, "structure": {"cell": {"a": 7.061, "c": 9.54}, "sites": [["Ge", "6h", 0.0815, 0.29, 0.25], ["Sb", "4f", "1/3", "2/3", 0.5184], ["O", "6h", 0.2649, 0.1917, 0.25], ["O", "12i", 0.0976, 0.433, 0.0985]], "relaxed_in": "r²SCAN+rVV10", "starting_structure": "a measured one from the Crystallography Open Database"}, "ground_state": {"method": "r²SCAN+rVV10", "program": "our DFT code", "energy_above_hull_meV_per_atom": 54, "magnetic_order": "none"}, "notes_on_the_results": {"notes": ["The band edges are HSE06's, by our DFT code, 4.5 eV apart. Aligned by the mean electrostatic potential, HSE06's valence-band top lies 0.50 eV below r²SCAN+rVV10's, and its conduction-band bottom 0.37 eV above r²SCAN+rVV10's, whose gap is 3.60 eV with the supercell's settings. These values leave out spin–orbit coupling, which narrows the ground state's gap by 0.02 eV. Unless it is said below, a deep level stays put while those edges move, so its depth changes by that edge's shift.", "The defect's levels aren't settled, since at a charge of +1 the whole cell rearranged. Started from the same rearrangement, the perfect supercell gains nothing that matters in PBEsol, so the rearrangement is the defect's own, and reaches too far for this cell.", "The study goes on without counting those runs of the defect, so none of the numbers below is settled. That leaves no calculated state at a charge of +1, though one there may be stable. It may lie far lower, so any formation energy below may be far too high, and any charge beyond those that were calculated is a guess. As the Fermi level rises through the gap, the defect's charge goes from 0 to −1. (0/−1) lies 0.75 eV above the valence-band top and 3.72 eV below the conduction-band bottom: its hole traps itself on and around one Sb (one with 3 O neighbours). That comes from the closed shell's own orbital, counted from the band edge, which avoids the self-interaction that spreads such a carrier. This level moves with that edge, so HSE06's shift is no part of its depth. In our tests a carrier that spreads this far over its neighbours came out 0.2 to 0.3 eV too deep in a cell of the usual size.", "At a charge of −1, it has 4 O at 1.74 Å, where Ge had 4 O at 1.73 to 1.76 Å. At a charge of 0 the defect has the trapped hole. 24% of its orbital is on one Sb, with 34% in all on four O and 8% on another Sb, up to 4.5 Å away. The first Sb's 3 bonds to O, of 1.94 to 2.03 Å, shorten by between 0.03 and 0.06 Å.", "Formation energy, not settled: 0.27 eV with the Fermi level in mid-gap (1.75 eV at the valence-band top and −1.97 eV at the conduction-band bottom), under the conditions of growth that favour the defect most, with chemical potentials, counted from the elements at 0 K, of −4.95 eV for Al and −1.04 eV for Ge, in equilibrium with solid GeO₂ from the Materials Project, solid Sb₂O₃ from the Materials Project, solid Al₄Sb₂O₉ (structure by analogy) and solid AlGeSbO₆ from our own calculations. Where the energy is below zero, the defect would form until it had moved the Fermi level. These energies put the crystal 54 meV per atom above its competing phases of other formulas, so it is taken as level with them, which narrows the chemical potentials' range or fixes them.", "At a charge of 0 the defect can capture an electron from the conduction-band bottom, which frees 3.72 eV. Its luminescence isn't settled, since its levels aren't, so these numbers are only for information. The atoms then move, by 2.3 amu^½ Å in mass-weighted distance, and give 0.49 eV to phonons, so the emission peaks at 3.23 eV. Of that relaxation, 0.25 eV is the correction for the cell's size, mostly for the ions' polarisation beyond it. The motion and its forces are only those within the cell. By the forces that set off that motion, the phonons' mean energy is 71 meV, and so the Huang–Rhys factor is 6.8. That makes the band 0.44 eV wide at half its height in the cold, and 0.47 eV at 300 K. The two states' parabolas cross 5.4 eV up, which is the classical barrier to capture without light. Any error in HSE06's gap passes into these energies.", "At a charge of +1 at least one starting structure didn't settle, or rearranged the whole cell, and is left out.", "These further numbers aren't settled. A state at a charge of +1 isn't counted, since the whole cell rearranged. If it is counted, then by r²SCAN+rVV10's own states, at +1, 0 and −1, without the trapped one, the uncounted state at a charge of +1 misses being stable by 0.31 eV. A carrier in a wide orbital is counted from its band edge there, and moves with it from r²SCAN to HSE06. The energy of so spread a hole depends on the cell. At its one k-point, the perfect crystal's highest filled level lies 0.09 eV below the valence-band top."]}, "run_times": {"this_property": ["Our DFT code, r²SCAN single point (28 atoms, 48 k-points): 13 s on 4 vCPUs (AMD EPYC).", "Our DFT code, r²SCAN single point (28 atoms, 108 k-points): 10 s on 16 vCPUs (AMD EPYC).", "Our DFT code, r²SCAN single point with band energies, 3 runs (28 atoms, 48 k-points): from 8 s (bands at 14 k-points) to 14 s (bands at 39 k-points) on 16 vCPUs (AMD EPYC), summing to 31 s.", "Our DFT code, HSE06 single point with band energies (28 atoms, 18 k-points, bands at 1 k-point): 85 s on 16 vCPUs (Intel Xeon).", "Our DFT code, r²SCAN single point with band energies (28 atoms, 48 k-points, bands at 4 k-points): 11 s on 4 vCPUs (AMD EPYC).", "Our DFT code, r²SCAN DFPT Γ-point phonons, permittivity and Born charges with their ground state (28 atoms, 48 k-points, further k-points of its own for the field's response): 7 s on one H100 GPU.", "pydefect, finite-size charge corrections, 16 runs: 2 to 5 s each on 4 vCPUs (AMD EPYC), summing to 42 s.", "Its runs, timed or not, include those on the perfect crystal, and any on an element, but not those behind its hull of competing phases."]}}